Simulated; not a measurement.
{"formula": "Tl3Zn2MnF9", "space_group": "P-3m1", "property": "magnetocrystalline anisotropy and orbital moments", "method": {"name": "r²SCAN with spin–orbit coupling, by second variation with a local stand-in for r²SCAN's exchange–correlation kernel in the spins' response", "program": "dft", "known_error": "On insulators with first-row d³ or high-spin d⁵ ions in our tests, it missed the measured anisotropy by up to 0.35 meV per magnetic atom."}, "notes": ["These values belong to the calculated collinear order, which may well not be the real one, and another order would have others.", "The finest k-mesh has 240 points, with 232 empty bands and a smearing of 0.05 eV.", "The anisotropy is for 0 K, and includes the dipolar energy.", "An element's sites are numbered as they come in the structure.", "The remaining notes are on the crystal's structure and ground state.", "In our tests on five chlorides and bromides, the gap in r²SCAN with a U was up to 1.5 eV too narrow. We have tested no fluoride, whose gap may be several eV too narrow.", "With spin–orbit coupling a gap in r²SCAN+U is usually too narrow, so it needn't be nearer the real one than the gap without.", "r²SCAN+U can choose the wrong magnetic order, or give one to a crystal that really has none."], "caution": "Some of these results are doubtful; see the notes after them.", "structure": {"cell": {"a": 5.883, "c": 7.211}, "sites": [["Tl", "1a", 0, 0, 0], ["Tl", "2d", "1/3", "2/3", 0.3306], ["Zn", "2d", "1/3", "2/3", 0.837], ["Mn", "1b", 0, 0, 0.5], ["F", "3e", 0.5, 0, 0], ["F", "6i", 0.1701, 0.8299, 0.6722]], "relaxed_in": "r²SCAN+U (U = 1.7 eV on Mn)", "starting_structure": "a calculated one from the Alexandria database"}, "values": {"anisotropy_constant_MJ_per_m3": 0.0072, "anisotropy_energy_meV_per_magnetic_atom": 0.0097, "easy_axis": "a", "hard_axis": "[0.50 1 0.03]", "direction_is_clear_of_the_known_error": false}, "ground_state": {"method": "r²SCAN+U", "program": "dft", "energy_above_hull_meV_per_atom": 0, "magnetic_order": "antiferromagnetic"}, "notes_on_the_results": {"notes": ["In the calculated order, spins are opposed in 2/3 of the Mn–Mn pairs at 5.88 Å and in all at 7.21 Å. The real crystal's pattern can be another.", "Spin–orbit coupling is added to the collinear state by second variation. In r²SCAN the spin moments within atomic spheres are Mn ±4.25, F2 ±0.03 μB. This calculation leaves out the U, so its moments and gap differ from the ground state's. Without spin–orbit coupling, and on a rough k-mesh, the gap is about 3.0 eV.", "The easiest direction comes out as a. Spins along [−0.03 −0.06 1] cost 0.0097 meV per magnetic atom more, and along [0.50 1 0.03], the hardest, 0.0298. The barrier between the first two is K = 0.0072 MJ/m³. K is less than semilocal functionals usually miss by in an insulator, so which direction is easier isn't settled. The order has less symmetry than the crystal, and this is for the domain whose spins are reversed by the shortest step along [110] and kept by that along a.", "In meV per magnetic atom, the energy along [−0.03 −0.06 1] less that along a is made of −0.0020 from spin–orbit coupling in second variation and +0.0118 from the dipolar fields of every atom's moment, an anion's too (without a sample's shape). Half the change in each element's spin–orbit energy is Tl −0.0010, Zn +0.0001, Mn −0.0017, F +0.0004. That splits what two elements cause together equally between them, and would add up to the first part if second order were exact.", "Orbital moments within atomic spheres are all under 0.002 μB.", "The remaining notes are on the crystal's structure and ground state.", "The ground state's band edges weren't searched for again with spin–orbit coupling, so its gap with that may be too wide."]}, "run_times": {"this_property": ["r²SCAN single point with force-theorem magnetic anisotropy, 2 runs (30 atoms, 30 k-points, spin-polarised): 77 s and 4.0 min (240-point k-mesh for the non-self-consistent bands) on 16 vCPUs (Intel Xeon).", "pymatgen, Ewald sums of magnetic dipoles: 1 s on 4 vCPUs (AMD EPYC).", "Together these used 85 vCPU-minutes."]}}